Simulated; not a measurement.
{"formula": "Sr2PtRhN2", "space_group": "Pmmm", "property": "orbital make-up of the electronic states", "method": {"name": "r²SCAN, with Löwdin's projections of the states", "program": "our DFT code", "known_error": "In our tests on 61 crystals, our DFT code and VASP agreed within 0.05 eV on a centre and 1 point on a share nine times in ten, but another choice of orbitals often changes a share by 10 to 60% of itself, and typically moves a centre by 0.1 eV, or by 0.3 for an early metal's d and 0.7 for a metal's p."}, "notes": ["Our DFT code projects the states on free atoms' orbitals, made orthogonal by Löwdin's method, and our own script averages over energy, so counts and shares are approximate.", "A shell's centre is the mean energy of the middle 80% of its filled states, over all its element's atoms, and its marks are the means around their 10% and 90% points. Its count includes its share of the bonds, so a formally empty shell has one too.", "What a shell has below the lowest energy that is counted, as in the 2s bands of N, O and F, is left out, so its count can be short.", "Energies are from the Fermi level, and states are counted down to −12 eV. A shell may have gaps between its marks, so its centre is a mean and needn't be a level. Weight in a distant band can pull a mark far out, and the centre too.", "Densities of states are of both spins, and are converged to about 5%, except beside narrow peaks and in dips. Those at the Fermi level are averaged over about 0.1 eV, so beside a steep edge they take in its tail.", "The rest of the states lies in shells that aren't named, such as most elements' outer s, or in no orbital, as between the atoms. Most metals' empty p shells aren't projected on, so their neighbours' counts and shares take in part of that weight.", "The empty d shell of Sr is projected on for the shares, and not for the counts.", "The d shell of Sr is wide enough to take in part of the neighbours' states, so its weight at the Fermi level can be too high.", "These states are calculated without spin–orbit coupling, which would split Pt 5d."], "values": {"filled_shells": {"Pt 5d": {"electrons_per_atom": 8.6, "centre_eV": -3.82, "lower_mark_eV": -6.3, "upper_mark_eV": -1.9}, "Rh 4d": {"electrons_per_atom": 8.0, "centre_eV": -2.32, "lower_mark_eV": -5.2, "upper_mark_eV": -0.9}, "N 2p": {"electrons_per_atom": 4.3, "centre_eV": -4.37, "lower_mark_eV": -7.0, "upper_mark_eV": -1.3}}, "states_at_the_fermi_level_per_eV_per_atom": 0.3, "mean_states_per_eV_per_atom_in_ranges_from_the_fermi_level": {"−1.5 to 0 eV": 0.47, "−0.3 to 0 eV": 0.32, "0 to 0.3 eV": 0.3, "0 to 1.5 eV": 0.31}, "shares_at_the_fermi_level_percent": {"N 2p": 32, "Rh 4d": 27, "Pt 5d": 19, "Sr 4d": 16, "the rest": 6}, "states_at_the_fermi_level_per_eV_per_atom_of_its_element": {"Sr 4d": 0.14, "Pt 5d": 0.34, "Rh 4d": 0.48, "N 2p": 0.28}}, "structure": {"cell": {"a": 3.778, "b": 3.806, "c": 7.761}, "sites": [["Sr", "2q", 0, 0, 0.2545], ["Pt", "1f", 0.5, 0.5, 0], ["Rh", "1h", 0.5, 0.5, 0.5], ["N", "1b", 0.5, 0, 0], ["N", "1g", 0, 0.5, 0.5]], "relaxed_in": "r²SCAN", "starting_structure": "a calculated one from the Open Quantum Materials Database"}, "ground_state": {"method": "r²SCAN", "program": "our DFT code", "energy_above_hull_meV_per_atom": 0, "magnetic_order": "none"}, "notes_on_the_results": {"notes": ["Within 1.5 eV of the Fermi level the density of states, per eV and atom and averaged over about 0.1 eV, is highest (0.87) at the lower end of that range. Within 1.5 eV of the Fermi level it is lowest (0.25) at +1.15 eV."]}, "run_times": {"this_property": ["Our DFT code, r²SCAN single point with density of states, 2 runs (6 atoms, 405 k-points, 2,601-point k-mesh for the density of states): 11 to 13 s each on 16 vCPUs (AMD EPYC).", "Of these, the runs added for the analysis of the shells (methods run: r²SCAN) used 2.9 vCPU-minutes.", "Of these, the runs added for the analysis of the Fermi level (methods run: r²SCAN) used 3.5 vCPU-minutes.", "A calculation may also rest on runs that weren't added for it."]}}